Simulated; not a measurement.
{"formula": "ZnBe3Te4", "space_group": "P-43m", "property": "point defect", "of": {"defect": "interstitial Te"}, "method": {"name": "HSE06 supercell at one k-point, with the atoms held where r²SCAN left them after a search in PBEsol, and corrected for its size", "program": "VASP 6.6.1, with our DFT code for the band gap and the permittivities, and pydefect 0.10.1 for the correction", "known_error": "This sort of defect wasn't checked systematically, but donors' levels deeper than 0.1 eV were 0.3 eV from measured ones on average, and anion vacancies' 0.5 eV."}, "notes": ["Only its likeliest places were calculated, so a lower one may have been missed. Only the nearest neighbours are listed, so longer bonds may be left out.", "The remaining notes are on the crystal's structure and ground state.", "The gap in r²SCAN is typically 20 to 30% too narrow, by our tests.", "With spin–orbit coupling a gap in r²SCAN is usually too narrow, so it needn't be nearer the real one than the gap without."], "caution": "Some of these results are doubtful; see the notes after them.", "values": {"host_band_gap_eV": 2.71, "stable_charges": [2, 0, -2], "transition_levels": [{"charges": "+2/0", "above_valence_band_eV": 0.35, "below_conduction_band_eV": 2.36}, {"charges": "0/-2", "above_valence_band_eV": 2.32, "below_conduction_band_eV": 0.4}]}, "structure": {"cell": {"a": 5.777}, "sites": [["Zn", "1a", 0, 0, 0], ["Be", "3c", 0, 0.5, 0.5], ["Te", "4e", 0.2595, 0.2595, 0.2595]], "relaxed_in": "r²SCAN", "starting_structure": "a calculated one, made by putting other elements into a structure from the Materials Project or the Crystallography Open Database and relaxing it with the learned potential PET-OMat"}, "ground_state": {"method": "r²SCAN", "program": "our DFT code", "energy_above_hull_meV_per_atom": 17, "magnetic_order": "none"}, "notes_on_the_results": {"notes": ["Charges from +2 to −2 were calculated, in a supercell of 48 atoms whose images lie 10.0 Å apart. There, at one mean-value k-point, away from Γ, VASP relaxed 17 defect structures with PBEsol, and then, with r²SCAN, the best at each charge that the defect held. A relaxation stops, often at its first step in the second functional, once it is predicted to gain under 4 meV more in the first or 8 meV in the second, and that gain is counted. One that runs out of steps may have up to 50 meV left. The size correction (after Kumagai and Oba) uses a static permittivity of 8.8.", "VASP then ran HSE06 on six of the defect's structures and on the perfect cell, with the atoms held. Those are the states that were stable in r²SCAN or might become so, and the hybrid hasn't tested any other charge. The valence-band top is the perfect cell's highest level, moved by r²SCAN's step from its k-point to the true top, and the gap of 2.7 eV is HSE06's by our DFT code. These values leave out spin–orbit coupling, which narrows the ground state's gap by 0.28 eV.", "As the Fermi level rises through the gap, the defect's charge goes from +2 to 0, then −2. (+2/0) lies 0.35 eV above the valence-band top and 2.36 eV below the conduction-band bottom. It takes more than one electron at once (negative U), and there the charge +1 lies 0.12 eV higher. (0/−2) lies 2.32 eV above the valence-band top and 0.40 eV below the conduction-band bottom. It takes more than one electron at once (negative U), and there the charge −1 lies 0.17 eV higher.", "Counting from the valence-band top, the study from r²SCAN's energies, in the same gap, has (+2/0) at 0.36 eV; (0/−2) at 2.32 eV.", "At a charge of −2, it has 2 Be at 2.34 Å and 1 Zn at 2.52 Å, and 2 Te atoms have moved 0.8 Å away from it. At a charge of 0, it has 2 Be at 2.35 to 2.43 Å and 1 Te at 2.66 Å, and one Te atom has moved 1.4 Å away from it. At a charge of +2, it has 1 Be at 2.29 Å and 2 Te at 2.75 Å, and one Be atom has moved 1.2 Å away from it.", "HSE06 often makes so wide a gap too narrow, by a few tenths of an eV or, in the widest, by over 2 eV, so levels may lie further from one edge or both than is given, and one just inside the true gap may be missed."]}, "run_times": {"this_property": ["Our DFT code, r²SCAN single point (8 atoms, 54 k-points): 6 s on 4 vCPUs (AMD EPYC).", "Our DFT code, HSE06 single point (8 atoms, 54 k-points): 15 s on 16 vCPUs (AMD EPYC).", "Our DFT code, r²SCAN single point with band energies (8 atoms, 5×5×5 k-mesh, bands at 4 k-points): 8 s on 4 vCPUs (AMD EPYC).", "Our DFT code, r²SCAN DFPT Γ-point phonons, permittivity and Born charges with their ground state (8 atoms, 5×5×5 k-mesh, further k-points of its own for the field's response): 18 s on 16 vCPUs (AMD EPYC).", "pydefect, finite-size charge corrections, 28 runs: 1 to 6 s each on 4 vCPUs (AMD EPYC), summing to 65 s.", "Its runs, timed or not, include those on the perfect crystal, and the semilocal search for the defect's structures."]}}